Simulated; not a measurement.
{"formula": "PbFe3(PO4)(SO4)(OH)6", "space_group": "R3m", "property": "magnetic ground state among collinear orders", "method": {"name": "r²SCAN+U (U = 2.5 eV on Fe)", "program": "dft", "known_error": "On oxides and halides with a U in our tests, it told rightly whether a magnet has a net moment or is an antiferromagnet in 158 of 184, missed measured ordered moments by 0.3 μB on average, and gave an order to 10 of 11 that really have none. Its competing phases and elements may have used one too. Put on one zero, their energies agreed within 0.13 meV per atom in nine of ten, but about one magnetic run in fifty ended in another state."}, "notes": ["The moments are spins alone, and a site's is that within a sphere whose radius is about 0.4 of its atom's shortest bond.", "A label such as O3 counts that element's sites, in the structure's order.", "The values with spin–orbit coupling rest on a further run, with no atom moved and the spins started along c. All the others leave it out.", "In our tests on oxides, the gap in r²SCAN with a U missed measured ones by 0.5 eV on average, and was about as often too wide as too narrow."], "caution": "Some of these results are doubtful; see the notes after them.", "structure": {"cell": {"a": 7.317, "c": 16.776}, "sites": [["Pb", "3a", 0, 0, -0.0021], ["Fe", "9b", 0.164, 0.836, 0.8279], ["H", "9b", 0.1337, 0.8663, 0.556], ["H", "9b", 0.1978, 0.8022, 0.1083], ["P", "3a", 0, 0, 0.6843], ["S", "3a", 0, 0, 0.3091], ["O", "3a", 0, 0, 0.3967], ["O", "3a", 0, 0, 0.5937], ["O", "9b", 0.1144, 0.8856, 0.7172], ["O", "9b", 0.1264, 0.8736, 0.1303], ["O", "9b", 0.207, 0.793, 0.5357], ["O", "9b", 0.2229, 0.7771, 0.9461]], "relaxed_in": "r²SCAN+U (U = 2.5 eV on Fe)", "starting_structure": "a measured one from the Crystallography Open Database"}, "values": {"magnetic_order": "antiferromagnetic", "kind_of_order_is_decided_in_this_method": true, "net_moment_μB_per_formula_unit": 0.0, "site_moments_μB": {"Fe": [4.01, -4.01], "O3": [0.09, -0.09], "O4": [0.07, -0.07, 0.0], "O5": [0.08, -0.08, 0.0], "O6": [0.04, -0.04]}, "with_spin_orbit": {"sizes_of_spin_moments_μB": {"Fe": 4.0}}, "without_it_on_the_same_k_points": {"sizes_of_spin_moments_μB": {"Fe": 4.01}}, "list_of_orders": [{"order": "the ground state's order (spins opposed in 2/3 of the Fe–Fe pairs at 3.61 Å, 2/3 at 3.72 Å, 2/3 at 5.98 Å and 1/3 at 6.35 Å)", "energy_meV_per_magnetic_atom": -64}, {"order": "spins opposed in 2/3 of the Fe–Fe pairs at 3.61 Å, 2/3 at 3.72 Å, 1/3 at 5.98 Å and 2/3 at 6.35 Å", "energy_meV_per_magnetic_atom": -64}, {"order": "spins opposed in 2/3 of the Fe–Fe pairs at 3.61 Å, 2/3 at 3.72 Å, 2/3 at 5.98 Å and 2/3 at 6.35 Å", "energy_meV_per_magnetic_atom": -64}, {"order": "spins opposed in none of the Fe–Fe pairs at 3.61 Å, 2/3 at 3.72 Å, 2/3 at 5.98 Å and 2/3 at 6.35 Å", "energy_meV_per_magnetic_atom": -36}, {"order": "parallel spins", "energy_meV_per_magnetic_atom": 0}]}, "ground_state": {"method": "r²SCAN+U", "program": "dft", "energy_above_hull_meV_per_atom": 0}, "notes_on_the_results": {"notes": ["By their coarse meshes of k-points, the list's energies can be several meV off.", "Spins are opposed in 2/3 of the Fe–Fe pairs at 3.60 Å and in 2/3 at 3.72 Å.", "This is the lowest state found from ten collinear starts. The list's distances and energies, per Fe, are from rougher runs with fewer k-points, on the structure relaxed from parallel spins. With the two compared states relaxed and with the full k-points, this state lies 67 meV per Fe below parallel spins. The list leaves out further states, from −36 up.", "By our own fit to the orders' energies, the Fe–Fe pairs at 3.61 Å favour opposed spins, yet this order has 1/3 of them parallel. So a non-collinear order, which this search leaves out, is likely to be lower.", "In its magnetic order, a distortion shifts atoms by up to 0.08 Å, which is averaged out in the structure that is given. Before that averaging, 2/3 of Fe has 6 O at 1.97 to 2.11 Å and 1/3 has 6 O at 1.95 to 2.14 Å."]}}